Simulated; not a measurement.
{"material": "amorphous SiO₂/largely crystalline HfO₂ with an oxide layer of 75% V and 25% Ca", "family": "dipole layers between amorphous silica and largely crystalline hafnia", "design": {"dopant": "Ca", "codopant": "V", "share": 75}, "added_cations_1e14_per_cm2": {"Ca": 1.81, "V": 5.44}, "method": "Learned potentials made this structure. NEP89 quenched the two films, and PET-MAD relaxed them, and then, with every mass set to 25 u, melted the middle of the stack at 5000 K, held it at 3200 K for 4.5 ps, cooled it to 1400 K in 9 ps and then to 100 K, and relaxed it. r²SCAN at 500 eV (PAW, Γ point, dipole correction) then relaxed it for up to 12 steps, towards 0.12 eV/Å. Atoms tagged 0 stayed where the potentials put them, and those tagged 2 moved as one body. The undoped stacks' and crystalline oxides' values were calculated beforehand in the DFT code, with the same PAW files. A threshold shift is the vacuum step of a blank, which is the same stack with a layer of HfO₂, less this stack's.", "check_against_measurements": "This method missed its check: for six elements, differences between mean shifts were 0.32 V off, where 0.25 was allowed and predicting no change gives 0.44. That supports a large change's direction, and not its size. The other quantities are unchecked. No measured shift was compared for Ca. No measured shift was compared for V.", "limits": "There is no silicon channel, gate metal or fixed charge, and the layer was put at the interface by hand. The potentials have no explicit long-range electrostatics. PET-MAD's energies favour large dipoles more than r²SCAN's do, so it probably exaggerates differences between layers. The slab's free faces can set its gap. The melt's height is fixed by an assumed volume for each oxide, which the added thickness mostly repeats.", "note": "This is one small glass. Its step scatters from glass to glass by 0.6 to 1.2 V, depending on the layer, so only the mean of many is a prediction. A state's shares are as the DFT code divides it among the atoms, and another division would give other shares.", "zero_of_the_shifts": "The blank only adds HfO₂ to HfO₂, which should shift nothing, yet its vacuum step lies 0.26 ± 0.05 V from that of the stack with no layer, for an unknown cause. So the zero of these shifts is unsure by about that much, and those from the blank were mostly more negative than the measured ones.", "threshold_shift_of_all_cells_V": {"mean": -0.392, "standard_error": 0.072, "cells": 125, "mean_from_the_stack_with_no_layer": -0.116}, "r2SCAN": {"vacuum_step_hafnia_less_silica_eV": -2.237, "slab_gap_eV": 1.055, "highest_filled_state_shares": {"O": 0.93, "Si": 0.07, "Hf": 0.0, "V": 0.0, "Ca": 0.0}, "lowest_empty_state_shares": {"O": 0.29, "Si": 0.0, "Hf": 0.03, "V": 0.68, "Ca": 0.0}, "threshold_shift_V": 0.618, "largest_force_left_eV_per_angstrom": 0.103, "dopants": {"Ca": {"effective_coordination_number": 6.04, "oxygen_bond_angstrom": 2.406, "share_of_its_oxygens_on_Si": 0.0, "share_of_its_oxygens_on_Hf": 0.86}, "V": {"effective_coordination_number": 3.92, "oxygen_bond_angstrom": 1.729, "share_of_its_oxygens_on_Si": 0.24, "share_of_its_oxygens_on_Hf": 0.6}}, "Si_O_Si_bridges": 43, "oxygens_on_one_Si": 10, "O_O_bonds": 0}, "structure_from_the_learned_potentials": {"cell_angstrom": [10.5, 10.5, 30.0], "elements": "O O O O O O Si Si O Si Si O Si Si O O O Si O O O O O Si O Si O O O O O O Si O O Si Si Si O Si O O O O Si O O O Si O O Si Si Si O Si O O O Si O Si O O O Si O O O Si O O O Hf O Hf O O Hf O O O O O Hf Hf O O O O O O Hf O Hf O O O O Hf O O O O O O Hf Hf Hf Hf O O Hf O O O Hf Hf O O O Hf O O O Hf Hf Hf O Hf O O O Hf Hf O O Hf O O O O O Hf O O O V O V O V O V O O O O O V O Ca O O O Ca V O O", "tags": "0100101101011100000011111000011001011101100101010000111000100011111111112112211222121222121121121111222111121211222221222121222221211211121121111111111111111111111111111", "positions_angstrom": [[6.141, 8.973, 7.618], [9.986, 2.569, 15.687], [9.391, 1.949, 9.377], [10.166, 5.298, 6.571], [1.043, 7.651, 10.09], [6.963, 2.756, 8.73], [8.341, 3.2, 9.478], [2.295, 1.736, 12.583], [1.742, 6.793, 5.799], [4.416, 8.686, 10.789], [8.683, 5.002, 7.178], [8.977, 0.431, 11.46], [7.64, 3.533, 12.597], [1.908, 9.328, 12.672], [5.403, 3.307, 6.772], [3.148, 7.397, 7.976], [1.824, 9.548, 8.3], [3.17, 6.574, 6.572], [3.683, 3.306, 8.75], [4.172, 9.455, 9.367], [5.778, 9.232, 11.504], [8.28, 2.25, 13.306], [9.608, 6.398, 11.364], [2.896, 3.923, 10.069], [4.61, 7.1, 10.521], [0.199, 6.823, 6.322], [8.494, 9.266, 6.894], [4.538, 7.1, 5.843], [6.724, 8.22, 5.322], [2.702, 2.734, 11.286], [1.295, 2.258, 13.74], [7.877, 6.436, 6.956], [0.592, 8.653, 8.888], [1.743, 4.905, 9.89], [10.077, 9.801, 9.371], [9.043, 0.421, 9.847], [0.627, 6.994, 11.516], [6.671, 8.894, 12.806], [7.638, 0.006, 9.132], [8.089, 6.248, 11.902], [6.038, 3.498, 12.991], [3.407, 5.007, 6.823], [8.854, 4.558, 8.751], [1.593, 5.973, 12.407], [5.357, 8.448, 6.26], [8.109, 5.034, 13.016], [4.016, 9.436, 6.602], [1.706, 0.339, 12.052], [8.147, 7.855, 6.112], [7.968, 3.675, 6.492], [6.979, 1.038, 6.784], [7.304, 10.127, 7.605], [2.502, 5.57, 13.69], [5.366, 5.725, 10.232], [7.432, 10.196, 13.362], [4.506, 4.257, 7.739], [0.11, 7.644, 7.724], [5.345, 5.358, 8.652], [7.699, 7.676, 12.544], [3.329, 9.028, 8.051], [9.567, 7.525, 5.344], [6.842, 2.643, 7.12], [7.979, 3.407, 11.029], [9.908, 0.444, 14.02], [3.211, 8.801, 11.853], [8.66, 0.692, 13.021], [4.396, 4.506, 10.911], [3.488, 4.958, 16.907], [6.875, 5.856, 10.842], [0.358, 1.487, 14.865], [0.628, 8.359, 12.437], [3.524, 4.295, 13.645], [10.312, 3.668, 24.676], [1.914, 9.284, 16.22], [10.244, 10.388, 20.979], [10.311, 10.358, 23.151], [5.061, 9.24, 22.863], [6.854, 4.991, 21.066], [3.937, 4.818, 19.043], [5.06, 6.518, 22.664], [5.062, 3.988, 22.854], [6.809, 3.669, 24.673], [3.829, 10.42, 20.993], [8.561, 9.243, 22.858], [5.253, 1.512, 20.546], [6.811, 5.107, 23.144], [10.313, 6.474, 24.616], [10.309, 1.225, 24.628], [5.246, 1.399, 18.525], [1.56, 9.238, 22.859], [3.713, 2.867, 19.774], [3.084, 5.148, 20.979], [1.56, 7.766, 24.248], [2.685, 8.076, 20.456], [6.747, 2.596, 17.837], [8.562, 3.993, 22.862], [7.101, 2.516, 20.181], [0.131, 4.913, 17.157], [8.437, 4.0, 18.19], [4.688, 8.591, 20.668], [5.068, 1.267, 22.667], [8.561, 6.521, 22.661], [3.308, 8.914, 24.678], [6.712, 0.116, 20.988], [4.972, 6.611, 19.593], [7.979, 6.321, 19.218], [10.085, 2.839, 17.614], [1.561, 2.519, 24.252], [1.298, 9.578, 19.995], [5.06, 7.767, 24.25], [3.667, 2.327, 16.248], [5.698, 8.369, 14.004], [10.313, 5.105, 23.144], [3.311, 6.472, 24.62], [1.565, 6.515, 22.662], [10.309, 8.916, 24.675], [3.311, 10.352, 23.15], [8.52, 0.793, 20.14], [6.81, 6.475, 24.619], [6.811, 8.916, 24.676], [8.562, 1.273, 22.667], [3.102, 1.61, 17.988], [1.563, 3.986, 22.858], [3.77, 8.312, 16.07], [3.312, 3.666, 24.675], [3.312, 5.104, 23.145], [8.56, 7.771, 24.246], [5.062, 2.521, 24.249], [3.313, 1.224, 24.619], [8.589, 4.188, 20.2], [1.557, 1.266, 22.67], [6.669, 7.909, 21.04], [6.362, 3.249, 16.032], [6.811, 10.358, 23.152], [4.525, 3.867, 15.456], [1.915, 0.793, 19.493], [1.467, 2.849, 18.167], [8.561, 2.52, 24.253], [9.746, 2.543, 20.087], [8.461, 9.449, 19.084], [6.815, 1.226, 24.627], [3.272, 10.122, 17.479], [5.305, 9.183, 18.937], [1.461, 6.33, 20.501], [5.634, 5.736, 15.155], [5.395, 1.923, 11.002], [5.78, 4.331, 18.407], [6.625, 6.491, 20.193], [5.913, 7.664, 16.692], [9.582, 8.367, 18.458], [8.497, 1.434, 18.12], [4.902, 7.281, 15.064], [0.053, 7.695, 19.856], [1.584, 5.641, 16.771], [2.107, 9.404, 14.26], [1.606, 5.256, 15.022], [0.519, 9.387, 18.05], [3.846, 1.668, 13.129], [2.08, 5.747, 18.701], [4.689, 2.844, 12.051], [1.156, 0.676, 16.025], [7.326, 5.82, 16.927], [1.337, 7.299, 16.627], [10.377, 5.021, 20.928], [9.012, 7.55, 17.169], [1.463, 2.686, 20.681], [5.054, 9.183, 17.198], [5.893, 10.311, 16.467], [3.503, 6.818, 14.081]]}, "structure_after_r2SCAN": {"cell_angstrom": [10.5, 10.5, 30.0], "elements": "O O O O O O Si Si O Si Si O Si Si O O O Si O O O O O Si O Si O O O O O O Si O O Si Si Si O Si O O O O Si O O O Si O O Si Si Si O Si O O O Si O Si O O O Si O O O Si O O O Hf O Hf O O Hf O O O O O Hf Hf O O O O O O Hf O Hf O O O O Hf O O O O O O Hf Hf Hf Hf O O Hf O O O Hf Hf O O O Hf O O O Hf Hf Hf O Hf O O O Hf Hf O O Hf O O O O O Hf O O O V O V O V O V O O O O O V O Ca O O O Ca V O O", "tags": "0100101101011100000011111000011001011101100101010000111000100011111111112112211222121222121121121111222111121211222221222121222221211211121121111111111111111111111111111", "positions_angstrom": [[6.141, 8.973, 7.618], [9.75, 2.835, 15.462], [9.391, 1.949, 9.377], [10.166, 5.298, 6.571], [1.007, 7.693, 10.105], [6.963, 2.756, 8.73], [8.342, 3.2, 9.465], [2.168, 1.872, 12.46], [1.742, 6.793, 5.799], [4.393, 8.726, 10.789], [8.683, 5.002, 7.178], [8.938, 0.428, 11.46], [7.558, 3.574, 12.541], [1.858, 9.522, 12.571], [5.403, 3.307, 6.772], [3.148, 7.397, 7.976], [1.824, 9.548, 8.3], [3.17, 6.574, 6.572], [3.683, 3.306, 8.75], [4.172, 9.455, 9.367], [5.785, 9.266, 11.447], [8.112, 2.256, 13.256], [9.438, 6.647, 11.412], [2.839, 4.006, 9.98], [4.553, 7.135, 10.546], [0.199, 6.823, 6.322], [8.494, 9.266, 6.894], [4.538, 7.1, 5.843], [6.724, 8.22, 5.322], [2.598, 2.867, 11.203], [1.113, 2.438, 13.548], [7.877, 6.436, 6.956], [0.592, 8.653, 8.888], [1.71, 4.978, 9.681], [10.077, 9.801, 9.371], [9.041, 0.421, 9.845], [0.487, 7.156, 11.522], [6.54, 8.959, 12.834], [7.638, 0.006, 9.132], [7.958, 6.31, 11.97], [5.945, 3.63, 12.808], [3.407, 5.007, 6.823], [8.854, 4.558, 8.751], [1.457, 6.063, 12.24], [5.357, 8.448, 6.26], [8.082, 5.048, 13.015], [4.016, 9.436, 6.602], [1.603, 0.482, 11.866], [8.147, 7.855, 6.112], [7.968, 3.675, 6.492], [6.979, 1.038, 6.784], [7.304, 10.127, 7.605], [2.277, 5.755, 13.589], [5.308, 5.764, 10.226], [7.408, 10.185, 13.388], [4.506, 4.257, 7.739], [0.11, 7.644, 7.724], [5.345, 5.358, 8.652], [7.438, 7.615, 12.778], [3.329, 9.028, 8.051], [9.567, 7.525, 5.344], [6.842, 2.643, 7.12], [7.989, 3.452, 11.004], [9.833, 0.562, 14.031], [3.175, 8.938, 11.825], [8.581, 0.726, 13.004], [4.311, 4.569, 10.873], [2.895, 5.512, 16.58], [6.806, 5.904, 10.864], [0.208, 1.766, 14.738], [0.588, 8.51, 12.446], [3.347, 4.551, 13.627], [9.68, 4.187, 24.277], [1.626, 9.58, 16.04], [9.701, 10.914, 20.631], [9.679, 10.877, 22.752], [4.429, 9.759, 22.464], [6.214, 5.485, 20.64], [3.296, 5.231, 18.608], [4.428, 7.037, 22.265], [4.43, 4.507, 22.455], [6.177, 4.188, 24.274], [3.053, 10.791, 20.613], [7.929, 9.762, 22.459], [4.723, 2.054, 20.152], [6.179, 5.626, 22.745], [9.681, 6.993, 24.217], [9.677, 1.744, 24.228], [4.706, 1.761, 18.21], [0.928, 9.757, 22.46], [3.189, 3.314, 19.442], [2.439, 5.58, 20.594], [0.928, 8.285, 23.849], [2.157, 8.452, 20.069], [6.264, 2.88, 17.437], [7.93, 4.512, 22.463], [6.52, 3.019, 19.808], [-0.564, 5.36, 16.747], [7.818, 4.396, 17.814], [4.083, 8.97, 20.393], [4.437, 1.786, 22.268], [7.929, 7.04, 22.262], [2.676, 9.433, 24.279], [6.142, 0.616, 20.637], [4.395, 6.972, 19.183], [7.475, 6.704, 18.83], [9.622, 3.345, 17.331], [0.929, 3.038, 23.853], [0.908, 10.155, 19.808], [4.428, 8.286, 23.852], [3.262, 2.779, 15.998], [5.356, 8.685, 13.925], [9.681, 5.624, 22.746], [2.68, 6.991, 24.221], [0.933, 7.034, 22.263], [9.677, 9.434, 24.276], [2.679, 10.871, 22.751], [7.999, 1.272, 19.809], [6.178, 6.994, 24.22], [6.179, 9.435, 24.277], [7.93, 1.792, 22.268], [2.539, 1.964, 17.584], [0.931, 4.505, 22.459], [3.415, 8.54, 16.055], [2.68, 4.185, 24.276], [2.68, 5.623, 22.746], [7.928, 8.29, 23.847], [4.43, 3.04, 23.85], [2.682, 1.743, 24.22], [7.983, 4.674, 19.81], [0.925, 1.785, 22.27], [6.108, 8.306, 20.679], [6.065, 3.374, 15.599], [6.179, 10.878, 22.752], [4.289, 4.304, 15.454], [1.224, 1.37, 19.092], [1.04, 3.485, 17.794], [7.929, 3.039, 23.854], [9.209, 3.065, 19.692], [7.989, 9.966, 18.752], [6.183, 1.745, 24.228], [2.904, 10.433, 17.357], [4.904, 9.582, 18.763], [0.853, 6.806, 20.115], [5.437, 6.102, 15.019], [5.293, 1.93, 10.942], [5.004, 4.57, 17.676], [6.063, 6.966, 19.726], [5.621, 8.042, 16.551], [9.192, 8.931, 18.194], [8.027, 1.85, 17.799], [4.594, 7.585, 14.994], [-0.492, 8.288, 19.668], [1.007, 6.007, 16.412], [2.036, 9.806, 14.141], [1.142, 5.461, 14.742], [0.2, 9.793, 17.799], [3.692, 1.795, 13.053], [1.415, 6.201, 18.329], [4.599, 2.899, 11.952], [1.07, 1.105, 15.961], [7.345, 6.307, 16.476], [0.85, 7.656, 16.151], [9.747, 5.534, 20.544], [8.708, 8.073, 16.896], [0.936, 3.269, 20.295], [4.696, 9.55, 17.035], [5.491, 10.694, 16.271], [3.177, 7.059, 14.04]]}, "run_times": ["melt and quench of 2 cells with the learned potential PET-MAD, 64 runs (169 atoms): 3,159 to 12,857 s each on 4 vCPUs (AMD EPYC, Intel Xeon).", "r²SCAN relaxation, 128 runs (169 atoms): 112 to 1,063 s each on 16 vCPUs (AMD EPYC, Intel Xeon).", "HSE06 single point, 4 runs (169 atoms): 953 to 1,256 s each on 16 vCPUs (AMD EPYC, Intel Xeon)."]}